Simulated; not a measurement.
{"formula": "CeSc3(BO3)4", "space_group": "R32", "property": "effective masses", "method": {"name": "r²SCAN+U without spin–orbit coupling or phonons, as the bare bands' conductivity masses, averaged over each edge's carriers at 300 K", "program": "The DFT code and BoltzTraP2 26.3.1"}, "notes": ["A carrier's mass is the harmonic mean over directions.", "The distance to the next band is the least at one k-point, among the states within 0.1 eV of the edge.", "A density-of-states mass is that of one band with both spins which would hold as many carriers.", "The moments are held in their order, which a real crystal may have lost at 300 K. Another order, even of nearly the same energy, can halve or double a heavy mass.", "Values are capped at 50 mₑ. A heavier mass is only rough, and the interpolation's noise can make it far too light.", "These masses can depend strongly on the U, and with the same U two codes differed by a quarter in one of our tests. Real carriers in such a crystal may hop as small polarons, which are left out.", "The remaining notes are on the crystal's structure and ground state.", "In our tests on UO₂, CeO₂ and CeF₃, the gap in r²SCAN+U was about 1 to 3 eV too narrow (against the measured gaps in Chen and Kaltsoyannis, J. Phys. Chem. C 126, 11426, 2022; Lukens et al., Chemical Science, 2023; and Itoh et al., Journal of Luminescence, 2009).", "r²SCAN+U can choose the wrong magnetic order, or give one to a crystal that really has none."], "caution": "Some of these results are doubtful; see the notes after them.", "structure": {"cell": {"a": 9.818, "c": 7.959}, "sites": [["Ce", "3a", 0, 0, 0], ["Sc", "9d", 0.4515, 0, 0], ["B", "3b", 0, 0, 0.5], ["B", "9e", 0.5503, 0, 0.5], ["O", "9e", 0.1404, 0, 0.5], ["O", "9e", 0.4101, 0, 0.5], ["O", "18f", 0.0206, 0.8082, 0.1812]], "relaxed_in": "r²SCAN+U (U = 1 eV on Ce)", "starting_structure": "a measured one from the Crystallography Open Database"}, "values": {"electron_mass_mₑ": "over 50", "electron_masses_by_direction_mₑ": {"in the ab plane": "over 50", "along c": "over 50"}, "electron_density_of_states_mass_mₑ": 27, "effective_density_of_conduction_states_at_300_K_per_cm3": 3.5e+21, "conduction_bottom_at": "Γ", "distance_to_the_next_conduction_band_of_its_spin_eV": 0.02, "distance_to_the_conduction_bottom_of_the_other_spin_eV": 0.82, "hole_mass_mₑ": "over 50", "hole_masses_by_direction_mₑ": {"in the ab plane": "over 50", "along c": "over 50"}, "hole_density_of_states_mass_mₑ": 23, "effective_density_of_valence_states_at_300_K_per_cm3": 2.8e+21, "valence_top_at": "Γ", "distance_to_the_next_valence_band_of_its_spin_eV": 1.84, "distance_to_the_valence_top_of_the_other_spin_eV": 1.84}, "ground_state": {"method": "r²SCAN+U", "program": "dft", "energy_above_hull_meV_per_atom": 0, "magnetic_order": "ferromagnetic", "kind_of_order_is_decided_in_this_method": false}, "notes_on_the_results": {"notes": ["Electrons, whose edge lies at Γ: 160 mₑ in the ab plane and 220 along c, with a harmonic mean of 170. Their density-of-states mass, that of one band with both spins which would hold as many carriers as all their valleys do, is 26.6 mₑ. At the edge's own wavevector, the next band of its spin lies 0.06 eV higher. Among the states within 0.1 eV of the edge, that vertical distance falls to about 0.02 eV. The other spin's edge lies about 0.82 eV higher.", "Holes, whose edge lies at Γ: 1000 mₑ in the ab plane and 580 along c, with a harmonic mean of 820. Their density-of-states mass, that of one band with both spins which would hold as many carriers as all their valleys do, is 23.0 mₑ. At the edge's own wavevector, the next band of its spin lies 1.84 eV lower. Among the states within 0.1 eV of the edge, that vertical distance is no smaller. The other spin's edge lies about 1.84 eV lower.", "The gap of these bands, 2.06 eV, is well under HSE06's, 4.79, so their edges may be other states than the real ones, or have other shapes.", "The conduction band may be cerium's 4f, which r²SCAN misplaces.", "The remaining notes are on the crystal's structure and ground state.", "Learned potentials relaxed some other structures of this formula and put them higher, and DFT didn't calculate them, so one may still be lower.", "The magnetic order is undecided, since the lowest states are too close to rank with confidence."], "on_the_method": {"known_error": "We have no test on magnets or on bands as narrow as its electrons' and holes', whose masses depend strongly on the functional and the U, and whose real carriers often hop as small polarons."}}, "run_times": {"this_property": ["r²SCAN+U single point with band energies, 5 runs (20 atoms, 6×6×6 k-mesh, spin-polarised): from 29 s (bands at 28 k-points) to 91 s (bands at 320 k-points) on 16 vCPUs (AMD EPYC), summing to 4.6 min.", "BoltzTraP2, band interpolation and Boltzmann transport (20 atoms, 4 bands, 40 irreducible k-points): 6 s on 4 vCPUs (AMD EPYC).", "Together these used 73 vCPU-minutes."]}}